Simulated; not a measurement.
{"formula": "La8CoIrAu2", "space_group": "P2/m", "property": "plasma frequency and Fermi velocity", "method": {"name": "r²SCAN", "program": "The DFT code and BoltzTraP2 26.3.1", "known_error": "In our tests on 28 metals, its plasma frequencies missed the measured ones by 13% in the median and were mostly too high, most of all in the magnets Fe and FeSn, at 1.7 and 2.6 times the measured."}, "notes": ["BoltzTraP2 interpolated the bands from 3195 irreducible k-points. The sums over the Fermi surface are at 300 K, without spin–orbit coupling. The plasma frequency is Drude's, unscreened. All electrons are taken to have one mean free path λ, which isn't calculated. Correlations that make electrons heavier are left out.", "The remaining notes are on the crystal's structure and ground state.", "r²SCAN puts the magnetic metals Cr, Fe and Co too low in energy beside many of their compounds, so one that has been made can seem unstable, most of all where that element is among its competing phases."], "caution": "The crystal's structure or ground state is in some doubt; see the notes after the results.", "structure": {"cell": {"a": 5.686, "b": 9.525, "c": 7.821, "beta": 116}, "sites": [["La", "2m", 0.2046, 0, 0.7775], ["La", "2n", 0.233, 0.5, 0.763], ["La", "4o", 0.2875, 0.2482, 0.2276], ["Co", "1a", 0, 0, 0], ["Ir", "1b", 0, 0.5, 0], ["Au", "2k", 0, 0.249, 0.5]], "relaxed_in": "r²SCAN", "starting_structure": "a calculated one from the Alexandria database"}, "values": {"plasma_frequency_eV": 2.49, "rms_fermi_velocity_1e5_m_per_s": 2.55, "resistivity_times_mean_free_path_1e-16_ohm_m2": 22.3, "lowest_plasma_frequency_eV": 2.14, "highest_plasma_frequency_eV": 2.77, "resistivity_times_mean_free_path_along_best_axis_1e-16_ohm_m2": 18.5, "resistivity_times_mean_free_path_along_worst_axis_1e-16_ohm_m2": 27.1}, "ground_state": {"method": "r²SCAN", "program": "dft", "energy_above_hull_meV_per_atom": 91, "magnetic_order": "none"}, "notes_on_the_results": {"notes": ["The plasma frequency is 2.77 eV at 16° from a, 2.50 along b and 2.14 at 16° from the normal to the ab plane, with a root mean square of 2.49. On their own k-mesh, these sums have 1.15 states per eV and atom at the Fermi level.", "The resistivity times λ is 18.5 × 10⁻¹⁶ Ω m² at 17° from a, 22.9 along b and 27.1 at 17° from the normal to the ab plane, with a harmonic mean of 22.3.", "The remaining notes are on the crystal's structure and ground state.", "The crystal's relaxation moved far from the starting structure."]}, "run_times": {"this_property": ["r²SCAN single point with band energies, 12 runs (12 atoms, 120 k-points): from 27 s (bands at 320 k-points) to 2.8 min (bands at 1,065 k-points) on 16 vCPUs, summing to 16 min.", "BoltzTraP2, band interpolation and Boltzmann transport, 4 runs (12 atoms, 11 bands): from 3 s (65 irreducible k-points) to 6 s (1,180 irreducible k-points) on 4 vCPUs (AMD EPYC), summing to 16 s.", "BoltzTraP2, band interpolation and Boltzmann transport (12 atoms, 11 bands, 3,195 irreducible k-points): 30 s on 32 vCPUs (AMD EPYC).", "Together these used 4.5 vCPU-hours."]}}